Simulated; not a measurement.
{"formula": "NbAs", "space_group": "Cmcm", "property": "relaxed structure and formation energy", "method": {"name": "r²SCAN", "program": "dft", "known_error": "On compounds other than oxides and halides in our tests, it missed measured formation enthalpies by 0.06 eV per atom and volumes by 1.6% on average. Its competing phases and elements may have used any of our builds. Put on one zero, their energies agreed within 0.13 meV per atom in nine of ten, but about one magnetic run in fifty ended in another state."}, "notes": ["A learned potential took the relaxation's first steps, and DFT finished it. No distortion of lower symmetry was looked for, except any that an order of spins or orbitals brings, so the crystal may be unstable against one.", "The hull is built from a list of measured and predicted phases of these elements, in the same method. Most of those were relaxed by a learned potential and then loosely by DFT, which in a few left the potential's cell as it was.", "In our tests the cohesive energies of 22 transition metals missed by 0.4 eV per atom on average, and a compound carries its elements' errors in proportion.", "The states at the Fermi level are averaged over about 0.1 eV.", "A label such as Nb1 counts that element's sites, in the structure's order.", "The formation energy is relative to bcc Nb and black As (not its usual form)."], "values": {"formation_energy_eV_per_atom": -0.706, "energy_above_hull_meV_per_atom": 86, "cohesive_energy_eV_per_atom": 5.36, "band_gap_eV": 0.0, "states_at_fermi_level_per_eV_per_atom": 0.41, "unenhanced_sommerfeld_coefficient_mJ_per_K2_per_mol_of_atoms": 0.98, "density_g_per_cm3": 8.1, "volume_Å3_per_atom": 17.2, "magnetic_order": "none", "dimensions_of_bonding": 3, "is_polar": false, "nearest_neighbours_Å": {"Nb–As": 2.58}, "neighbours": {"Nb1": "5 As (2 at 2.58, 2 at 2.61 and 1 at 2.73 Å) and 8 Nb (4 at 3.08, 2 at 3.35 and 2 at 3.49 Å)", "Nb2": "7 As at 2.65 to 2.79 Å and 7 Nb at 3.08 to 3.55 Å", "As1": "7 Nb (2 at 2.61, 4 at 2.65 and 1 at 2.73 Å)", "As2": "6 Nb at 2.58 to 2.79 Å and 3 As (1 at 2.88 and 2 at 2.93 Å)"}, "lowest_mixture_of_other_formulas": [{"formula": "Nb5As4", "space_group": "I4/m", "share_of_atoms": 0.75, "formation_energy_eV_per_atom": -0.711, "structure_is_by_analogy": true}, {"formula": "NbAs2", "space_group": "C2/m", "share_of_atoms": 0.25, "formation_energy_eV_per_atom": -0.608, "structure_is_from": "the Materials Project"}], "energy_above_that_mixture_meV_per_atom": -21}, "measured": ["Measured on NbAs (I41md): Sommerfeld coefficient 0.045 mJ/(K² mol of atoms) (give or take 0.01, below 7 K, by thermal relaxation calorimetry, on three single crystals together).", "Measured on NbAs (I41md): band gap 0 eV (metallic, no gap).", "Measured on NbAs (tetragonal, I41md): density 7.93 g/cm³.", "Measured on NbAs (I41md): volume 17.39 Å³/atom (diffraction)."], "structure": {"cell": {"a": 3.491, "b": 9.335, "c": 12.671}, "sites": [["Nb", "4c", 0, 0.1223, 0.25], ["Nb", "8f", 0, 0.4273, 0.1101], ["As", "4c", 0, 0.8301, 0.25], ["As", "8f", 0, 0.1408, 0.0465]], "relaxed_in": "r²SCAN", "before_relaxation": {"source": "a calculated one from the Alexandria database", "space_group": "Cmcm", "cell": {"a": 3.502, "b": 9.378, "c": 12.721}, "sites": [["Nb", "4c", 0, 0.1212, 0.25], ["Nb", "8f", 0, 0.4274, 0.111], ["As", "4c", 0, 0.8283, 0.25], ["As", "8f", 0, 0.1416, 0.0461]]}}, "notes_on_the_results": {"notes": ["Through its 5 As, Nb1 shares faces with 2 Nb, edges with 4 Nb, and corners with 14 Nb (Nb–As–Nb 84 to 138°). Through its 7 As, Nb2 shares faces with 4 Nb, edges with 7 Nb, and corners with 10 Nb.", "The crystal lies 86 meV per atom above another structure of this formula, a measured one (COD 1537320) in space group I4_1md. That structure has a formation energy of −0.792 eV per atom and 17.6 Å³ per atom, and is listed with 4 atoms in its primitive cell. On its own mesh of k-points, that structure's gap is zero in r²SCAN.", "No lower state came from starting with parallel spins."]}, "run_times": {"relaxation_and_ground_state": ["The learned potential PET-MAD, first guess at the structure, which DFT may not use (12 atoms): 14 s on 4 vCPUs (AMD EPYC).", "r²SCAN single point, 4 runs (12 atoms): from 13 s (160 k-points, light settings) to 27 s (160 k-points, spin-polarised, light settings) on 4 vCPUs (AMD EPYC), summing to 86 s.", "r²SCAN single point (12 atoms, 480 k-points): 18 s on 16 vCPUs (AMD EPYC).", "r²SCAN relaxation, 2 runs (12 atoms): 16 s (480 k-points, 4 steps) and 18 s (192 k-points, 8 steps) on 16 vCPUs (AMD EPYC).", "r²SCAN single point with band energies (12 atoms, 288 k-points, bands at 226 k-points): 24 s on 16 vCPUs (AMD EPYC).", "Together these used 27 vCPU-minutes."]}}